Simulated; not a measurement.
{"formula": "Na2CdSnS4", "space_group": "I-4", "property": "the gap and the moments in a hybrid functional", "method": {"name": "a hybrid functional, starting from the crystal as relaxed in r²SCAN+rVV10", "program": "dft", "settings": {"hybrid": "PBE0"}, "run_in": "PBE0", "as_run": ["The DFT code calculated the crystal as relaxed in r²SCAN+rVV10, with no atom moved, in PBE0, which has 25% exact exchange at every range, with the rest of exchange and correlation from PBE."], "in_general": "Bands and any moments are made self-consistent in the hybrid from the ground state's magnetic order, with atoms held and without spin–orbit coupling. The less a crystal screens, the more exact exchange it needs. In our tests against 125 nonmagnetic solids' measured gaps, HSE06 was mostly nearer where PBE0 gave under 5 eV, which averaged 0.5 too wide. PBE0 was nearer above. Beyond 6.5 eV both fell short. The DFT code gives the levels and the moments, and our own scripts find the band edges among them."}, "notes": ["The DFT code calculated the crystal as relaxed in r²SCAN+rVV10, with no atom moved, in PBE0, which has 25% exact exchange at every range, with the rest of exchange and correlation from PBE."], "structure": {"cell": {"a": 6.538, "c": 9.685}, "sites": [["Na", "2a", 0, 0, 0], ["Na", "2c", 0, 0.5, 0.25], ["Cd", "2b", 0, 0, 0.5], ["Sn", "2d", 0, 0.5, 0.75], ["S", "8g", 0.2122, 0.2657, 0.6243]], "relaxed_in": "r²SCAN+rVV10", "starting_structure": "a calculated one from the Materials Project"}, "values": {"band_gap_by_PBE0_in_eV": 3.65}, "notes_on_the_results": {"notes": ["Band gap (PBE0): 3.65 eV, direct, at Γ. r²SCAN+rVV10's own gap is 2.37 eV, and direct."]}, "run_times": {"this_calculation": ["PBE0 single point with band energies (8 atoms, 48 k-points, bands at 3 k-points): 54 s on 16 vCPUs (Intel Xeon)."]}}